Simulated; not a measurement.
{"material": "amorphous Si₀.₆Be₀.₄O₁.₆ on 4H-SiC", "family": "amorphous insulators on GaN and silicon carbide", "design": {"channel": "4H-SiC", "host": "Si", "guest": "Be", "share": 0.4, "nitrogen": 0}, "what": "one periodic stack of amorphous Si₀.₆Be₀.₄O₁.₆ and 4H-SiC(0001), with two interfaces", "formula": "Be18C120H24O84Si147", "method": "Quenched from the melt with the learned potential PET-MAD, and partly relaxed in r²SCAN with the channel's inner planes held. The barriers use this stack's line-up, HSE06 edges for the channel, and dielectric-dependent PBE0 edges for the vibrating glass. The channel is two mirrored halves, whose backs are capped with hydrogen and face each other across a gap.", "check_against_measurements": {"summary": "Barriers for holes were compared with 18 photoemission values from three groups, mostly of simple oxides on GaN. A change of insulator within one group's values was 0.63 eV off, against 1.03 eV for predicting no change, but among the metal oxides alone it was hardly better than predicting no change. Barriers for electrons failed the same check (1.6 eV off, no better than no change), and oxynitrides, the interface's own dipole and the other properties are unchecked.", "properties": {"barrier for holes": {"bar": "missed, with an error in a change of 0.63 eV, where 0.5 was allowed and predicting no change gives 1.03", "least_change_taken_as_resolved": "0.65 eV"}}, "failed": {"barrier for electrons": "an error in a change of 1.63 eV, against a bar of 0.50 and 1.60 for predicting no change"}}, "known_limit": "Against 12 measured cases on GaN and SiC, ten of this method's conduction edges were within about 0.8 eV, as often high as low. MgO's was about 3 eV too low, and that of an oxide of Al and Ti 1.5 eV too high. So a change in the barrier for electrons between insulators was no better than predicting none.", "caveats": ["By our own rule, a cell is partly crystallised if its cations' strongest Bragg peak is over half a perfect crystal's. Glassy ones have 0.15 to 0.4 of it, and some lie between.", "The hybrid's gaps of these glasses can miss those of real films by about 2 eV either way. Silica's is 9.9 eV against a measured 8.9 (Afanas'ev and Stesmans, 2000), and MgO's barriers on GaN are 2.3 eV for holes and 0.1 for electrons, against a measured 1.2 and 2.8 (Supardan and colleagues, 2019)."], "against_photoemission": "This very pair wasn't compared. In the check's SiO₂ on 4H-SiC, the insulator's conduction edge over the channel's valence edge is 0.13 eV above one group's measured value, and the barrier for holes is 0.88 eV above one group's measured value. This design may miss by another amount.", "quench_ps": 13.8, "partly_crystallised": false, "strongest_bragg_peak_of_the_cations": 0.231, "barriers_ev": {"electrons": 2.382, "holes": 3.748}, "r2scan_gap_at_one_k_point_ev": 2.599, "largest_force_left_ev_angstrom": 0.024, "structure_from_learned_potential": {"lattice_angstrom": [[9.228, 5.328, 0.0], [-9.228, 5.328, 0.0], [0.0, 0.0, 46.464]], "sites_fractional": [["Si", 0.9964, 0.496, 0.5927], ["Si", 0.1661, 0.8398, 0.5917], ["Si", 0.0032, 0.004, 0.5894], ["Si", 0.1692, 0.3381, 0.5921], ["Si", 0.3434, 0.6689, 0.591], ["Si", 0.3393, 0.174, 0.5894], ["Si", 0.5004, 0.5003, 0.5872], ["Si", 0.6679, 0.8377, 0.5881], ["Si", 0.5051, 0.004, 0.5895], ["Si", 0.6668, 0.337, 0.5882], ["Si", 0.828, 0.6709, 0.5901], ["Si", 0.8368, 0.1713, 0.5905], ["C", 0.1685, 0.6682, 0.5808], ["C", 0.3349, 0.0029, 0.5773], ["C", 0.1698, 0.1717, 0.5771], ["C", 0.3329, 0.5007, 0.5761], ["C", 0.5013, 0.8359, 0.5753], ["C", 0.5019, 0.3357, 0.5738], ["C", 0.6646, 0.67, 0.5748], ["C", 0.8363, 0.0049, 0.5767], ["C", 0.6711, 0.1714, 0.5761], ["C", 0.8365, 0.5052, 0.5774], ["C", 0.9999, 0.8351, 0.5764], ["C", 0.0024, 0.3362, 0.577], ["Si", 0.1667, 0.6667, 0.5371], ["Si", 0.3332, 0.0003, 0.5361], ["Si", 0.1673, 0.168, 0.5361], ["Si", 0.3327, 0.4999, 0.5357], ["Si", 0.4997, 0.8331, 0.5353], ["Si", 0.5, 0.3333, 0.5345], ["Si", 0.6662, 0.6672, 0.535], ["Si", 0.834, 0.0012, 0.5357], ["Si", 0.6677, 0.1675, 0.5356], ["Si", 0.8344, 0.5011, 0.5361], ["Si", 0.0001, 0.8335, 0.5358], ["Si", 0.0004, 0.334, 0.5362], ["C", 0.1667, 0.5, 0.5222], ["C", 0.3333, 0.8333, 0.5222], ["C", 0.1667, 1.0, 0.5222], ["C", 0.3333, 0.3333, 0.5222], ["C", 0.5, 0.6667, 0.5222], ["C", 0.5, 0.1667, 0.5222], ["C", 0.6667, 0.5, 0.5222], ["C", 0.8333, 0.8333, 0.5222], ["C", 0.6667, 1.0, 0.5222], ["C", 0.8333, 0.3333, 0.5222], ["C", 0.0, 0.6667, 0.5222], ["C", 0.0, 0.1667, 0.5222], ["Si", 0.1667, 0.5, 0.4814], ["Si", 0.3333, 0.8333, 0.4814], ["Si", 0.1667, 1.0, 0.4814], ["Si", 0.3333, 0.3333, 0.4814], ["Si", 0.5, 0.6667, 0.4814], ["Si", 0.5, 0.1667, 0.4814], ["Si", 0.6667, 0.5, 0.4814], ["Si", 0.8333, 0.8333, 0.4814], ["Si", 0.6667, 1.0, 0.4814], ["Si", 0.8333, 0.3333, 0.4814], ["Si", 0.0, 0.6667, 0.4814], ["Si", 0.0, 0.1667, 0.4814], ["C", 0.1667, 0.6667, 0.4678], ["C", 0.3333, 0.0, 0.4678], ["C", 0.1667, 0.1667, 0.4678], ["C", 0.3333, 0.5, 0.4678], ["C", 0.5, 0.8333, 0.4678], ["C", 0.5, 0.3333, 0.4678], ["C", 0.6667, 0.6667, 0.4678], ["C", 0.8333, 0.0, 0.4678], ["C", 0.6667, 0.1667, 0.4678], ["C", 0.8333, 0.5, 0.4678], ["C", 0.0, 0.8333, 0.4678], ["C", 0.0, 0.3333, 0.4678], ["Si", 0.1667, 0.6667, 0.4272], ["Si", 0.3333, 0.0, 0.4272], ["Si", 0.1667, 0.1667, 0.4272], ["Si", 0.3333, 0.5, 0.4272], ["Si", 0.5, 0.8333, 0.4272], ["Si", 0.5, 0.3333, 0.4272], ["Si", 0.6667, 0.6667, 0.4272], ["Si", 0.8333, 0.0, 0.4272], ["Si", 0.6667, 0.1667, 0.4272], ["Si", 0.8333, 0.5, 0.4272], ["Si", 0.0, 0.8333, 0.4272], ["Si", 0.0, 0.3333, 0.4272], ["C", 1.0, 0.5, 0.4138], ["C", 0.1667, 0.8333, 0.4138], ["C", 0.0, 0.0, 0.4138], ["C", 0.1667, 0.3333, 0.4138], ["C", 0.3333, 0.6667, 0.4138], ["C", 0.3333, 0.1667, 0.4138], ["C", 0.5, 0.5, 0.4138], ["C", 0.6667, 0.8333, 0.4138], ["C", 0.5, 1.0, 0.4138], ["C", 0.6667, 0.3333, 0.4138], ["C", 0.8333, 0.6667, 0.4138], ["C", 0.8333, 0.1667, 0.4138], ["Si", 1.0, 0.5, 0.373], ["Si", 0.1667, 0.8333, 0.373], ["Si", 0.0, 0.0, 0.373], ["Si", 0.1667, 0.3333, 0.373], ["Si", 0.3333, 0.6667, 0.373], ["Si", 0.3333, 0.1667, 0.373], ["Si", 0.5, 0.5, 0.373], ["Si", 0.6667, 0.8333, 0.373], ["Si", 0.5, 1.0, 0.373], ["Si", 0.6667, 0.3333, 0.373], ["Si", 0.8333, 0.6667, 0.373], ["Si", 0.8333, 0.1667, 0.373], ["C", 0.1667, 0.6667, 0.3595], ["C", 0.3333, 0.0, 0.3595], ["C", 0.1667, 0.1667, 0.3595], ["C", 0.3333, 0.5, 0.3595], ["C", 0.5, 0.8333, 0.3595], ["C", 0.5, 0.3333, 0.3595], ["C", 0.6667, 0.6667, 0.3595], ["C", 0.8333, 0.0, 0.3595], ["C", 0.6667, 0.1667, 0.3595], ["C", 0.8333, 0.5, 0.3595], ["C", 0.0, 0.8333, 0.3595], ["C", 0.0, 0.3333, 0.3595], ["H", 0.1667, 0.6667, 0.3364], ["H", 0.3333, 0.0, 0.3364], ["H", 0.1667, 0.1667, 0.3364], ["H", 0.3333, 0.5, 0.3364], ["H", 0.5, 0.8333, 0.3364], ["H", 0.5, 0.3333, 0.3364], ["H", 0.6667, 0.6667, 0.3364], ["H", 0.8333, 0.0, 0.3364], ["H", 0.6667, 0.1667, 0.3364], ["H", 0.8333, 0.5, 0.3364], ["H", 0.0, 0.8333, 0.3364], ["H", 0.0, 0.3333, 0.3364], ["Si", 0.9971, 0.5061, 0.9985], ["Si", 0.1596, 0.8292, 0.9982], ["Si", 0.9989, 0.0018, 0.0019], ["Si", 0.1638, 0.3307, 0.9996], ["Si", 0.3309, 0.6678, 0.0005], ["Si", 0.3257, 0.1648, 0.9996], ["Si", 0.497, 0.5019, 0.9991], ["Si", 0.6659, 0.8366, 0.0005], ["Si", 0.5043, 0.0039, 0.0017], ["Si", 0.6635, 0.335, 0.0013], ["Si", 0.8295, 0.6761, 1.0], ["Si", 0.8335, 0.1719, 0.0014], ["C", 0.164, 0.6677, 0.0133], ["C", 0.3314, 0.9987, 0.0114], ["C", 0.1643, 0.1675, 0.0149], ["C", 0.3296, 0.4993, 0.0129], ["C", 0.4991, 0.8351, 0.0138], ["C", 0.495, 0.333, 0.0126], ["C", 0.6608, 0.6682, 0.014], ["C", 0.8324, 0.003, 0.0139], ["C", 0.6669, 0.1705, 0.0154], ["C", 0.8303, 0.5048, 0.0125], ["C", 0.0007, 0.8364, 0.0142], ["C", 0.0006, 0.3391, 0.0125], ["Si", 0.1658, 0.6667, 0.054], ["Si", 0.3324, 0.9994, 0.0536], ["Si", 0.1665, 0.1669, 0.0548], ["Si", 0.3326, 0.4996, 0.0539], ["Si", 0.4999, 0.8334, 0.0545], ["Si", 0.4988, 0.3333, 0.0539], ["Si", 0.6654, 0.6667, 0.0542], ["Si", 0.8332, 0.0004, 0.0546], ["Si", 0.6668, 0.1673, 0.0552], ["Si", 0.8331, 0.5011, 0.0538], ["Si", 0.0006, 0.8338, 0.0544], ["Si", 0.0006, 0.335, 0.0538], ["C", 0.1667, 0.5, 0.0676], ["C", 0.3333, 0.8333, 0.0676], ["C", 0.1667, 1.0, 0.0676], ["C", 0.3333, 0.3333, 0.0676], ["C", 0.5, 0.6667, 0.0676], ["C", 0.5, 0.1667, 0.0676], ["C", 0.6667, 0.5, 0.0676], ["C", 0.8333, 0.8333, 0.0676], ["C", 0.6667, 1.0, 0.0676], ["C", 0.8333, 0.3333, 0.0676], ["C", 0.0, 0.6667, 0.0676], ["C", 0.0, 0.1667, 0.0676], ["Si", 0.1667, 0.5, 0.1084], ["Si", 0.3333, 0.8333, 0.1084], ["Si", 0.1667, 1.0, 0.1084], ["Si", 0.3333, 0.3333, 0.1084], ["Si", 0.5, 0.6667, 0.1084], ["Si", 0.5, 0.1667, 0.1084], ["Si", 0.6667, 0.5, 0.1084], ["Si", 0.8333, 0.8333, 0.1084], ["Si", 0.6667, 1.0, 0.1084], ["Si", 0.8333, 0.3333, 0.1084], ["Si", 0.0, 0.6667, 0.1084], ["Si", 0.0, 0.1667, 0.1084], ["C", 0.1667, 0.6667, 0.122], ["C", 0.3333, 0.0, 0.122], ["C", 0.1667, 0.1667, 0.122], ["C", 0.3333, 0.5, 0.122], ["C", 0.5, 0.8333, 0.122], ["C", 0.5, 0.3333, 0.122], ["C", 0.6667, 0.6667, 0.122], ["C", 0.8333, 0.0, 0.122], ["C", 0.6667, 0.1667, 0.122], ["C", 0.8333, 0.5, 0.122], ["C", 0.0, 0.8333, 0.122], ["C", 0.0, 0.3333, 0.122], ["Si", 0.1667, 0.6667, 0.1626], ["Si", 0.3333, 0.0, 0.1626], ["Si", 0.1667, 0.1667, 0.1626], ["Si", 0.3333, 0.5, 0.1626], ["Si", 0.5, 0.8333, 0.1626], ["Si", 0.5, 0.3333, 0.1626], ["Si", 0.6667, 0.6667, 0.1626], ["Si", 0.8333, 0.0, 0.1626], ["Si", 0.6667, 0.1667, 0.1626], ["Si", 0.8333, 0.5, 0.1626], ["Si", 0.0, 0.8333, 0.1626], ["Si", 0.0, 0.3333, 0.1626], ["C", 1.0, 0.5, 0.176], ["C", 0.1667, 0.8333, 0.176], ["C", 0.0, 0.0, 0.176], ["C", 0.1667, 0.3333, 0.176], ["C", 0.3333, 0.6667, 0.176], ["C", 0.3333, 0.1667, 0.176], ["C", 0.5, 0.5, 0.176], ["C", 0.6667, 0.8333, 0.176], ["C", 0.5, 1.0, 0.176], ["C", 0.6667, 0.3333, 0.176], ["C", 0.8333, 0.6667, 0.176], ["C", 0.8333, 0.1667, 0.176], ["Si", 1.0, 0.5, 0.2168], ["Si", 0.1667, 0.8333, 0.2168], ["Si", 0.0, 0.0, 0.2168], ["Si", 0.1667, 0.3333, 0.2168], ["Si", 0.3333, 0.6667, 0.2168], ["Si", 0.3333, 0.1667, 0.2168], ["Si", 0.5, 0.5, 0.2168], ["Si", 0.6667, 0.8333, 0.2168], ["Si", 0.5, 1.0, 0.2168], ["Si", 0.6667, 0.3333, 0.2168], ["Si", 0.8333, 0.6667, 0.2168], ["Si", 0.8333, 0.1667, 0.2168], ["C", 0.1667, 0.6667, 0.2303], ["C", 0.3333, 0.0, 0.2303], ["C", 0.1667, 0.1667, 0.2303], ["C", 0.3333, 0.5, 0.2303], ["C", 0.5, 0.8333, 0.2303], ["C", 0.5, 0.3333, 0.2303], ["C", 0.6667, 0.6667, 0.2303], ["C", 0.8333, 0.0, 0.2303], ["C", 0.6667, 0.1667, 0.2303], ["C", 0.8333, 0.5, 0.2303], ["C", 0.0, 0.8333, 0.2303], ["C", 0.0, 0.3333, 0.2303], ["H", 0.1667, 0.6667, 0.2534], ["H", 0.3333, 0.0, 0.2534], ["H", 0.1667, 0.1667, 0.2534], ["H", 0.3333, 0.5, 0.2534], ["H", 0.5, 0.8333, 0.2534], ["H", 0.5, 0.3333, 0.2534], ["H", 0.6667, 0.6667, 0.2534], ["H", 0.8333, 0.0, 0.2534], ["H", 0.6667, 0.1667, 0.2534], ["H", 0.8333, 0.5, 0.2534], ["H", 0.0, 0.8333, 0.2534], ["H", 0.0, 0.3333, 0.2534], ["O", 0.9739, 0.4627, 0.6285], ["O", 0.392, 0.2439, 0.8132], ["O", 0.6494, 0.3408, 0.623], ["Si", 0.9987, 0.3405, 0.7132], ["O", 0.517, 0.7256, 0.8059], ["O", 0.9513, 0.8236, 0.6663], ["O", 0.0576, 0.7377, 0.709], ["O", 0.0717, 0.8544, 0.7631], ["Si", 0.2393, 0.2728, 0.8944], ["O", 0.6409, 0.3511, 0.717], ["O", 0.1854, 0.6622, 0.9218], ["O", 0.5875, 0.0316, 0.8049], ["Be", 0.0627, 0.3137, 0.8558], ["O", 0.0452, 0.4364, 0.8349], ["Si", 0.7233, 0.174, 0.7928], ["Si", 0.0547, 0.9962, 0.7693], ["O", 0.846, 0.1795, 0.6265], ["O", 0.3383, 0.6768, 0.9661], ["O", 0.3081, 0.5287, 0.6736], ["O", 0.8417, 0.3218, 0.8715], ["O", 0.137, 0.8059, 0.9631], ["O", 0.6471, 0.5603, 0.9178], ["O", 0.155, 0.8613, 0.627], ["O", 0.243, 0.5504, 0.7891], ["O", 0.4013, 0.5878, 0.9194], ["Si", 0.9105, 0.0674, 0.8145], ["O", 0.4616, 0.231, 0.7585], ["Si", 0.4376, 0.6638, 0.6584], ["O", 0.6732, 0.171, 0.9194], ["O", 0.5954, 0.6686, 0.6655], ["O", 0.8298, 0.7145, 0.967], ["Be", 0.6719, 0.7618, 0.8158], ["O", 0.6566, 0.3103, 0.9661], ["O", 0.3524, 0.2309, 0.7087], ["O", 0.8304, 0.5475, 0.6774], ["O", 0.7694, 0.2991, 0.8163], ["O", 0.4902, 0.834, 0.6672], ["Si", 0.5223, 0.5933, 0.7481], ["Be", 0.5717, 0.908, 0.6381], ["O", 0.6675, 0.9498, 0.7612], ["Be", 0.6108, 0.9085, 0.7956], ["O", 0.916, 0.9672, 0.7498], ["O", 0.5264, 0.528, 0.7171], ["Be", 0.3217, 0.1544, 0.7388], ["O", 0.4344, 0.4809, 0.7745], ["Si", 0.4114, 0.3412, 0.8401], ["O", 0.5026, 0.4845, 0.6223], ["Si", 0.1485, 0.1517, 0.9505], ["O", 0.3652, 0.2017, 0.6243], ["Be", 0.8266, 0.8446, 0.9513], ["Si", 0.3128, 0.0827, 0.6908], ["O", 0.5803, 0.4352, 0.8514], ["Si", 0.4858, 0.5044, 0.9293], ["O", 0.1831, 0.0536, 0.6696], ["Be", 0.7511, 0.2361, 0.8938], ["O", 0.678, 0.856, 0.965], ["O", 0.7917, 0.6885, 0.8725], ["Si", 0.1535, 0.5614, 0.7577], ["Be", 0.5765, 0.9003, 0.9483], ["O", 0.7256, 0.6519, 0.8159], ["O", 0.1515, 0.3479, 0.883], ["Si", 0.9158, 0.7072, 0.6909], ["O", 0.3795, 0.668, 0.6254], ["Si", 0.3465, 0.695, 0.9306], ["Si", 0.8068, 0.6913, 0.9078], ["Si", 0.774, 0.3957, 0.6937], ["O", 0.3785, 0.347, 0.9162], ["Be", 0.4676, 0.9412, 0.6871], ["O", 0.3089, 0.2414, 0.8659], ["O", 0.1454, 0.456, 0.7316], ["Si", 0.8772, 0.3984, 0.8409], ["Be", 0.3576, 0.2261, 0.7826], ["O", 0.1677, 0.3482, 0.6268], ["Be", 0.7234, 0.6037, 0.7828], ["O", 0.8032, 0.7159, 0.7121], ["O", 0.0004, 0.012, 0.9658], ["O", 0.8015, 0.681, 0.6238], ["O", 0.7064, 0.4685, 0.7712], ["O", 0.973, 0.1654, 0.8419], ["Be", 0.4966, 0.3776, 0.7015], ["O", 0.7521, 0.9225, 0.8173], ["O", 0.5467, 0.0218, 0.9662], ["Si", 0.0804, 0.9366, 0.6459], ["O", 0.7651, 0.2821, 0.6695], ["Be", 0.8475, 0.0759, 0.7521], ["O", 0.7062, 0.228, 0.7613], ["O", 0.9944, 0.5245, 0.9633], ["O", 0.5257, 0.0013, 0.6235], ["O", 0.5304, 0.3697, 0.67], ["O", 0.258, 0.9897, 0.7233], ["Si", 0.3921, 0.5575, 0.8008], ["Be", 0.086, 0.4873, 0.8038], ["Si", 0.153, 0.8257, 0.7364], ["O", 0.2192, 0.7301, 0.749], ["O", 0.9171, 0.1846, 0.7266], ["O", 0.8694, 0.5443, 0.8411], ["O", 0.0121, 0.0068, 0.6247], ["Be", 0.1848, 0.4066, 0.6573], ["O", 0.9359, 0.6556, 0.9184], ["Be", 0.7897, 0.817, 0.7358], ["O", 0.688, 0.6963, 0.7614], ["Si", 0.7387, 0.5761, 0.8463], ["O", 0.289, 0.1484, 0.9648], ["O", 0.2101, 0.1424, 0.7633], ["Si", 0.6356, 0.3252, 0.7529], ["Si", 0.0572, 0.6643, 0.9407], ["O", 0.4251, 0.0484, 0.6767], ["O", 0.0109, 0.5011, 0.7774], ["O", 0.6671, 0.8418, 0.624], ["O", 0.0268, 0.3375, 0.6752], ["Si", 0.5604, 0.8596, 0.7347], ["O", 0.1331, 0.1368, 0.9163], ["O", 0.8217, 0.1838, 0.9661], ["Si", 0.9013, 0.3153, 0.6485], ["O", 0.485, 0.9343, 0.7191], ["O", 0.3657, 0.4645, 0.8297], ["Be", 0.6445, 0.6824, 0.6985], ["O", 0.0188, 0.0141, 0.8022], ["Si", 0.5112, 0.3468, 0.6368], ["Be", 0.7015, 0.724, 0.6388], ["O", 0.6677, 0.8264, 0.7151], ["O", 0.1557, 0.2984, 0.9646], ["O", 0.4929, 0.5, 0.9644], ["O", 0.4764, 0.853, 0.9237], ["O", 0.8737, 0.154, 0.7878], ["O", 0.4458, 0.6931, 0.7463], ["O", 0.8351, 0.8433, 0.9192], ["Si", 0.6788, 0.1824, 0.953], ["O", 0.9048, 0.4212, 0.715]]}, "structure_after_r2scan": {"lattice_angstrom": [[9.228, 5.328, 0.0], [-9.228, 5.328, 0.0], [0.0, 0.0, 46.464]], "sites_fractional": [["Si", 0.9962, 0.4909, 0.5926], ["Si", 0.1673, 0.835, 0.5911], ["Si", 0.0041, 0.9991, 0.5898], ["Si", 0.169, 0.3339, 0.5915], ["Si", 0.3431, 0.6645, 0.5909], ["Si", 0.3385, 0.1691, 0.5889], ["Si", 0.5001, 0.4958, 0.5872], ["Si", 0.6681, 0.8336, 0.588], ["Si", 0.505, 0.9997, 0.5896], ["Si", 0.6667, 0.3329, 0.5882], ["Si", 0.829, 0.6671, 0.5899], ["Si", 0.8371, 0.1663, 0.5899], ["C", 0.1686, 0.6638, 0.5808], ["C", 0.3354, 0.9992, 0.5771], ["C", 0.1691, 0.1674, 0.5771], ["C", 0.3334, 0.4973, 0.576], ["C", 0.5012, 0.8321, 0.5753], ["C", 0.5019, 0.332, 0.5738], ["C", 0.6646, 0.6659, 0.5749], ["C", 0.8371, 0.0003, 0.5767], ["C", 0.671, 0.1676, 0.5762], ["C", 0.8364, 0.5013, 0.5775], ["C", 0.0006, 0.8314, 0.5763], ["C", 0.0023, 0.3324, 0.5767], ["Si", 0.1667, 0.6657, 0.5371], ["Si", 0.3335, 0.9998, 0.536], ["Si", 0.1671, 0.1671, 0.5361], ["Si", 0.3329, 0.4994, 0.5356], ["Si", 0.4998, 0.8325, 0.5354], ["Si", 0.5001, 0.3329, 0.5345], ["Si", 0.666, 0.6665, 0.535], ["Si", 0.8342, 0.0003, 0.5357], ["Si", 0.6676, 0.1669, 0.5357], ["Si", 0.8345, 0.5004, 0.5362], ["Si", 0.0001, 0.8329, 0.5358], ["Si", 0.0004, 0.3334, 0.5361], ["C", 0.1667, 0.5, 0.5222], ["C", 0.3333, 0.8333, 0.5222], ["C", 0.1667, 1.0, 0.5222], ["C", 0.3333, 0.3333, 0.5222], ["C", 0.5, 0.6667, 0.5222], ["C", 0.5, 0.1667, 0.5222], ["C", 0.6667, 0.5, 0.5222], ["C", 0.8333, 0.8333, 0.5222], ["C", 0.6667, 1.0, 0.5222], ["C", 0.8333, 0.3333, 0.5222], ["C", 0.0, 0.6667, 0.5222], ["C", 0.0, 0.1667, 0.5222], ["Si", 0.1667, 0.5, 0.4814], ["Si", 0.3333, 0.8333, 0.4814], ["Si", 0.1667, 1.0, 0.4814], ["Si", 0.3333, 0.3333, 0.4814], ["Si", 0.5, 0.6667, 0.4814], ["Si", 0.5, 0.1667, 0.4814], ["Si", 0.6667, 0.5, 0.4814], ["Si", 0.8333, 0.8333, 0.4814], ["Si", 0.6667, 1.0, 0.4814], ["Si", 0.8333, 0.3333, 0.4814], ["Si", 0.0, 0.6667, 0.4814], ["Si", 0.0, 0.1667, 0.4814], ["C", 0.1667, 0.6667, 0.4678], ["C", 0.3333, 0.0, 0.4678], ["C", 0.1667, 0.1667, 0.4678], ["C", 0.3333, 0.5, 0.4678], ["C", 0.5, 0.8333, 0.4678], ["C", 0.5, 0.3333, 0.4678], ["C", 0.6667, 0.6667, 0.4678], ["C", 0.8333, 0.0, 0.4678], ["C", 0.6667, 0.1667, 0.4678], ["C", 0.8333, 0.5, 0.4678], ["C", 0.0, 0.8333, 0.4678], ["C", 0.0, 0.3333, 0.4678], ["Si", 0.1667, 0.6667, 0.4272], ["Si", 0.3333, 0.0, 0.4272], ["Si", 0.1667, 0.1667, 0.4272], ["Si", 0.3333, 0.5, 0.4272], ["Si", 0.5, 0.8333, 0.4272], ["Si", 0.5, 0.3333, 0.4272], ["Si", 0.6667, 0.6667, 0.4272], ["Si", 0.8333, 0.0, 0.4272], ["Si", 0.6667, 0.1667, 0.4272], ["Si", 0.8333, 0.5, 0.4272], ["Si", 0.0, 0.8333, 0.4272], ["Si", 0.0, 0.3333, 0.4272], ["C", 1.0, 0.5, 0.4138], ["C", 0.1667, 0.8333, 0.4138], ["C", 0.0, 0.0, 0.4138], ["C", 0.1667, 0.3333, 0.4138], ["C", 0.3333, 0.6667, 0.4138], ["C", 0.3333, 0.1667, 0.4138], ["C", 0.5, 0.5, 0.4138], ["C", 0.6667, 0.8333, 0.4138], ["C", 0.5, 1.0, 0.4138], ["C", 0.6667, 0.3333, 0.4138], ["C", 0.8333, 0.6667, 0.4138], ["C", 0.8333, 0.1667, 0.4138], ["Si", 1.0, 0.5, 0.373], ["Si", 0.1667, 0.8333, 0.373], ["Si", 0.0, 0.0, 0.373], ["Si", 0.1667, 0.3333, 0.373], ["Si", 0.3333, 0.6667, 0.373], ["Si", 0.3333, 0.1667, 0.373], ["Si", 0.5, 0.5, 0.373], ["Si", 0.6667, 0.8333, 0.373], ["Si", 0.5, 1.0, 0.373], ["Si", 0.6667, 0.3333, 0.373], ["Si", 0.8333, 0.6667, 0.373], ["Si", 0.8333, 0.1667, 0.373], ["C", 0.1667, 0.6667, 0.3595], ["C", 0.3333, 0.0, 0.3595], ["C", 0.1667, 0.1667, 0.3595], ["C", 0.3333, 0.5, 0.3595], ["C", 0.5, 0.8333, 0.3595], ["C", 0.5, 0.3333, 0.3595], ["C", 0.6667, 0.6667, 0.3595], ["C", 0.8333, 0.0, 0.3595], ["C", 0.6667, 0.1667, 0.3595], ["C", 0.8333, 0.5, 0.3595], ["C", 0.0, 0.8333, 0.3595], ["C", 0.0, 0.3333, 0.3595], ["H", 0.1667, 0.6667, 0.3364], ["H", 0.3333, 0.0, 0.3364], ["H", 0.1667, 0.1667, 0.3364], ["H", 0.3333, 0.5, 0.3364], ["H", 0.5, 0.8333, 0.3364], ["H", 0.5, 0.3333, 0.3364], ["H", 0.6667, 0.6667, 0.3364], ["H", 0.8333, 0.0, 0.3364], ["H", 0.6667, 0.1667, 0.3364], ["H", 0.8333, 0.5, 0.3364], ["H", 0.0, 0.8333, 0.3364], ["H", 0.0, 0.3333, 0.3364], ["Si", 0.9974, 0.5038, 0.9986], ["Si", 0.1596, 0.8272, 0.9982], ["Si", 0.9983, 0.9997, 0.0018], ["Si", 0.1636, 0.3288, 0.9994], ["Si", 0.3313, 0.6663, 0.0004], ["Si", 0.326, 0.1631, 0.9998], ["Si", 0.4968, 0.4997, 0.9991], ["Si", 0.666, 0.8347, 0.0004], ["Si", 0.5033, 0.0019, 0.0017], ["Si", 0.663, 0.333, 0.001], ["Si", 0.8292, 0.6736, 0.9997], ["Si", 0.8329, 0.17, 0.0011], ["C", 0.1645, 0.666, 0.0132], ["C", 0.3311, 0.997, 0.0114], ["C", 0.164, 0.1657, 0.0149], ["C", 0.3297, 0.4979, 0.0126], ["C", 0.499, 0.8335, 0.0137], ["C", 0.4952, 0.3315, 0.0126], ["C", 0.6608, 0.6662, 0.0138], ["C", 0.8321, 0.0016, 0.0137], ["C", 0.6663, 0.1686, 0.0152], ["C", 0.8302, 0.5028, 0.0123], ["C", 0.0002, 0.8344, 0.014], ["C", 0.0003, 0.3369, 0.0123], ["Si", 0.1659, 0.6664, 0.0539], ["Si", 0.3324, 0.9989, 0.0536], ["Si", 0.1663, 0.1666, 0.0547], ["Si", 0.3324, 0.4992, 0.0537], ["Si", 0.5, 0.8331, 0.0544], ["Si", 0.4989, 0.333, 0.0538], ["Si", 0.6653, 0.6664, 0.0541], ["Si", 0.8331, 0.0002, 0.0544], ["Si", 0.6667, 0.167, 0.055], ["Si", 0.8329, 0.5008, 0.0536], ["Si", 0.0005, 0.8334, 0.0542], ["Si", 0.0005, 0.3345, 0.0537], ["C", 0.1667, 0.5, 0.0676], ["C", 0.3333, 0.8333, 0.0676], ["C", 0.1667, 1.0, 0.0676], ["C", 0.3333, 0.3333, 0.0676], ["C", 0.5, 0.6667, 0.0676], ["C", 0.5, 0.1667, 0.0676], ["C", 0.6667, 0.5, 0.0676], ["C", 0.8333, 0.8333, 0.0676], ["C", 0.6667, 1.0, 0.0676], ["C", 0.8333, 0.3333, 0.0676], ["C", 0.0, 0.6667, 0.0676], ["C", 0.0, 0.1667, 0.0676], ["Si", 0.1667, 0.5, 0.1084], ["Si", 0.3333, 0.8333, 0.1084], ["Si", 0.1667, 1.0, 0.1084], ["Si", 0.3333, 0.3333, 0.1084], ["Si", 0.5, 0.6667, 0.1084], ["Si", 0.5, 0.1667, 0.1084], ["Si", 0.6667, 0.5, 0.1084], ["Si", 0.8333, 0.8333, 0.1084], ["Si", 0.6667, 1.0, 0.1084], ["Si", 0.8333, 0.3333, 0.1084], ["Si", 0.0, 0.6667, 0.1084], ["Si", 0.0, 0.1667, 0.1084], ["C", 0.1667, 0.6667, 0.122], ["C", 0.3333, 0.0, 0.122], ["C", 0.1667, 0.1667, 0.122], ["C", 0.3333, 0.5, 0.122], ["C", 0.5, 0.8333, 0.122], ["C", 0.5, 0.3333, 0.122], ["C", 0.6667, 0.6667, 0.122], ["C", 0.8333, 0.0, 0.122], ["C", 0.6667, 0.1667, 0.122], ["C", 0.8333, 0.5, 0.122], ["C", 0.0, 0.8333, 0.122], ["C", 0.0, 0.3333, 0.122], ["Si", 0.1667, 0.6667, 0.1626], ["Si", 0.3333, 0.0, 0.1626], ["Si", 0.1667, 0.1667, 0.1626], ["Si", 0.3333, 0.5, 0.1626], ["Si", 0.5, 0.8333, 0.1626], ["Si", 0.5, 0.3333, 0.1626], ["Si", 0.6667, 0.6667, 0.1626], ["Si", 0.8333, 0.0, 0.1626], ["Si", 0.6667, 0.1667, 0.1626], ["Si", 0.8333, 0.5, 0.1626], ["Si", 0.0, 0.8333, 0.1626], ["Si", 0.0, 0.3333, 0.1626], ["C", 1.0, 0.5, 0.176], ["C", 0.1667, 0.8333, 0.176], ["C", 0.0, 0.0, 0.176], ["C", 0.1667, 0.3333, 0.176], ["C", 0.3333, 0.6667, 0.176], ["C", 0.3333, 0.1667, 0.176], ["C", 0.5, 0.5, 0.176], ["C", 0.6667, 0.8333, 0.176], ["C", 0.5, 1.0, 0.176], ["C", 0.6667, 0.3333, 0.176], ["C", 0.8333, 0.6667, 0.176], ["C", 0.8333, 0.1667, 0.176], ["Si", 1.0, 0.5, 0.2168], ["Si", 0.1667, 0.8333, 0.2168], ["Si", 0.0, 0.0, 0.2168], ["Si", 0.1667, 0.3333, 0.2168], ["Si", 0.3333, 0.6667, 0.2168], ["Si", 0.3333, 0.1667, 0.2168], ["Si", 0.5, 0.5, 0.2168], ["Si", 0.6667, 0.8333, 0.2168], ["Si", 0.5, 1.0, 0.2168], ["Si", 0.6667, 0.3333, 0.2168], ["Si", 0.8333, 0.6667, 0.2168], ["Si", 0.8333, 0.1667, 0.2168], ["C", 0.1667, 0.6667, 0.2303], ["C", 0.3333, 0.0, 0.2303], ["C", 0.1667, 0.1667, 0.2303], ["C", 0.3333, 0.5, 0.2303], ["C", 0.5, 0.8333, 0.2303], ["C", 0.5, 0.3333, 0.2303], ["C", 0.6667, 0.6667, 0.2303], ["C", 0.8333, 0.0, 0.2303], ["C", 0.6667, 0.1667, 0.2303], ["C", 0.8333, 0.5, 0.2303], ["C", 0.0, 0.8333, 0.2303], ["C", 0.0, 0.3333, 0.2303], ["H", 0.1667, 0.6667, 0.2534], ["H", 0.3333, 0.0, 0.2534], ["H", 0.1667, 0.1667, 0.2534], ["H", 0.3333, 0.5, 0.2534], ["H", 0.5, 0.8333, 0.2534], ["H", 0.5, 0.3333, 0.2534], ["H", 0.6667, 0.6667, 0.2534], ["H", 0.8333, 0.0, 0.2534], ["H", 0.6667, 0.1667, 0.2534], ["H", 0.8333, 0.5, 0.2534], ["H", 0.0, 0.8333, 0.2534], ["H", 0.0, 0.3333, 0.2534], ["O", 0.9724, 0.4522, 0.6285], ["O", 0.4001, 0.2115, 0.8148], ["O", 0.6478, 0.3346, 0.6231], ["Si", 0.0022, 0.3165, 0.7127], ["O", 0.5232, 0.6966, 0.8064], ["O", 0.9603, 0.8041, 0.6662], ["O", 0.0616, 0.7099, 0.708], ["O", 0.0721, 0.8199, 0.7625], ["Si", 0.244, 0.2585, 0.8944], ["O", 0.6426, 0.3238, 0.717], ["O", 0.1874, 0.6581, 0.9216], ["O", 0.5969, 0.0071, 0.8047], ["Be", 0.0666, 0.2892, 0.8551], ["O", 0.0481, 0.4098, 0.834], ["Si", 0.7325, 0.1483, 0.7922], ["Si", 0.0584, 0.9626, 0.7695], ["O", 0.8488, 0.1692, 0.6257], ["O", 0.3424, 0.6771, 0.9658], ["O", 0.3107, 0.5166, 0.6731], ["O", 0.8452, 0.2747, 0.8697], ["O", 0.1379, 0.8024, 0.963], ["O", 0.6467, 0.5523, 0.9176], ["O", 0.1591, 0.8529, 0.6264], ["O", 0.249, 0.5228, 0.7885], ["O", 0.3996, 0.5788, 0.9193], ["Si", 0.9173, 0.0379, 0.8145], ["O", 0.4674, 0.1959, 0.7593], ["Si", 0.4397, 0.6527, 0.6579], ["O", 0.6702, 0.1666, 0.9192], ["O", 0.5981, 0.6575, 0.6652], ["O", 0.8284, 0.7102, 0.9665], ["Be", 0.6779, 0.733, 0.8165], ["O", 0.6543, 0.3067, 0.9657], ["O", 0.354, 0.2082, 0.7106], ["O", 0.8316, 0.5237, 0.6775], ["O", 0.7773, 0.2779, 0.8148], ["O", 0.4923, 0.8222, 0.6674], ["Si", 0.5311, 0.5708, 0.7483], ["Be", 0.5682, 0.898, 0.6379], ["O", 0.6774, 0.9241, 0.7616], ["Be", 0.6201, 0.8829, 0.7961], ["O", 0.9259, 0.9432, 0.7491], ["O", 0.5323, 0.5077, 0.7169], ["Be", 0.3264, 0.1255, 0.7399], ["O", 0.443, 0.4564, 0.7743], ["Si", 0.4144, 0.3124, 0.8408], ["O", 0.5011, 0.4767, 0.6224], ["Si", 0.1492, 0.1478, 0.951], ["O", 0.363, 0.1938, 0.624], ["Be", 0.8198, 0.8351, 0.9505], ["Si", 0.3151, 0.0636, 0.6913], ["O", 0.5822, 0.4104, 0.8524], ["Si", 0.4857, 0.4969, 0.9294], ["O", 0.1879, 0.0385, 0.6699], ["Be", 0.7517, 0.2071, 0.8933], ["O", 0.6772, 0.8521, 0.9645], ["O", 0.7934, 0.6696, 0.8723], ["Si", 0.16, 0.5351, 0.7572], ["Be", 0.5734, 0.8955, 0.9486], ["O", 0.7318, 0.6224, 0.8161], ["O", 0.16, 0.3342, 0.8815], ["Si", 0.9206, 0.685, 0.6902], ["O", 0.3808, 0.662, 0.6254], ["Si", 0.3482, 0.6894, 0.9304], ["Si", 0.8074, 0.6814, 0.9078], ["Si", 0.7774, 0.3729, 0.6941], ["O", 0.3829, 0.3395, 0.916], ["Be", 0.4735, 0.926, 0.6885], ["O", 0.3116, 0.2165, 0.8669], ["O", 0.1503, 0.4295, 0.731], ["Si", 0.8797, 0.3671, 0.8409], ["Be", 0.3644, 0.1826, 0.7844], ["O", 0.167, 0.3417, 0.6262], ["Be", 0.7295, 0.5756, 0.7828], ["O", 0.8087, 0.6949, 0.7114], ["O", 0.0008, 0.0094, 0.9657], ["O", 0.8032, 0.6766, 0.6237], ["O", 0.7097, 0.44, 0.7708], ["O", 0.9875, 0.1403, 0.8409], ["Be", 0.4938, 0.3561, 0.7018], ["O", 0.7576, 0.8945, 0.8177], ["O", 0.5443, 0.0176, 0.9658], ["Si", 0.0838, 0.9241, 0.6457], ["O", 0.7675, 0.2624, 0.6692], ["Be", 0.857, 0.0513, 0.7517], ["O", 0.7151, 0.2013, 0.7606], ["O", 0.9968, 0.5205, 0.9633], ["O", 0.5239, 0.9929, 0.6235], ["O", 0.5204, 0.3509, 0.6702], ["O", 0.2586, 0.9629, 0.7232], ["Si", 0.3978, 0.5292, 0.8006], ["Be", 0.0917, 0.4621, 0.8033], ["Si", 0.156, 0.7964, 0.7356], ["O", 0.2251, 0.7028, 0.7479], ["O", 0.9226, 0.1596, 0.7259], ["O", 0.8676, 0.51, 0.8443], ["O", 0.0148, 0.9964, 0.6252], ["Be", 0.1874, 0.395, 0.6568], ["O", 0.9377, 0.6492, 0.9186], ["Be", 0.7963, 0.7931, 0.7355], ["O", 0.6974, 0.6713, 0.7614], ["Si", 0.7413, 0.5498, 0.8473], ["O", 0.2902, 0.146, 0.965], ["O", 0.2169, 0.1074, 0.7652], ["Si", 0.6405, 0.2958, 0.7527], ["Si", 0.0599, 0.6601, 0.941], ["O", 0.4318, 0.0336, 0.6781], ["O", 0.0175, 0.4758, 0.7769], ["O", 0.6663, 0.8348, 0.6241], ["O", 0.0298, 0.3214, 0.6747], ["Si", 0.5679, 0.8376, 0.7352], ["O", 0.1355, 0.1283, 0.9168], ["O", 0.8196, 0.1809, 0.9658], ["Si", 0.9049, 0.3032, 0.6479], ["O", 0.4927, 0.9143, 0.7203], ["O", 0.3666, 0.4315, 0.8289], ["Be", 0.6488, 0.6631, 0.6978], ["O", 0.0183, 0.9752, 0.8023], ["Si", 0.508, 0.3374, 0.6367], ["Be", 0.7023, 0.7175, 0.6383], ["O", 0.6743, 0.8055, 0.7153], ["O", 0.156, 0.2953, 0.9644], ["O", 0.4931, 0.4953, 0.9643], ["O", 0.4795, 0.846, 0.9229], ["O", 0.8823, 0.1264, 0.7877], ["O", 0.4549, 0.6709, 0.7468], ["O", 0.833, 0.8341, 0.9183], ["Si", 0.6766, 0.1791, 0.9528], ["O", 0.9076, 0.3965, 0.7153]]}, "definitions": "The barrier for holes is the channel's valence edge less the insulator's, and that for electrons is the insulator's conduction edge less the channel's. By our own rule, the glass's valence edge passes over one filled level for every 20 anions, which in oxides usually puts it 0.2 to 0.7 eV under the highest, and with nitrogen can put it further. Its conduction edge passes over up to as many empty levels that are spread over fewer than ten atoms.", "run_times": ["r²SCAN and HSE06 on the channel's crystal (8 atoms): 8 s on 16 vCPUs (Intel Xeon).", "melt, quench and vibrations of the glass with PET-MAD, 6 runs (125 atoms): 1,884 to 1,982 s each on 4 vCPUs (AMD EPYC).", "r²SCAN relaxation of the glass in the DFT code, 6 runs (125 atoms): 118 to 364 s each on 16 vCPUs (AMD EPYC).", "levels of the glass in the DFT code, once with HSE06 and twice with dielectric-dependent PBE0, 6 runs (125 atoms): 246 to 397 s each on 16 vCPUs (AMD EPYC, Intel Xeon).", "melt and quench of the insulator on the channel with PET-MAD, 10 runs (297 atoms): 698 to 1,826 s each on 16 vCPUs (AMD EPYC, Intel Xeon).", "r²SCAN relaxation of the stack in the DFT code, 10 runs (393 atoms): 160 to 346 s each on 16 vCPUs (AMD EPYC, Intel Xeon)."]}